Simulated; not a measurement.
{"formula": "Ag2GeS3", "space_group": "Cmc2_1", "property": "the gap in a hybrid made for molecules, with unscreened exchange at long range", "method": {"name": "a long-range corrected hybrid, starting from the crystal as relaxed in r²SCAN", "program": "dft", "settings": {"hybrid": "CAM-B3LYP"}, "run_in": "CAM-B3LYP", "as_run": ["The DFT code calculated the crystal as relaxed in r²SCAN, with no atom moved, in CAM-B3LYP, which has 19% exact exchange at short range and 65% at long range, with parameters fitted to molecules."], "in_general": "CAM-B3LYP (Yanai et al., 2004) and LC-ωPBE (Vydrov and Scuseria, 2006) lack a crystal's screening. Spin–orbit coupling and zero-point motion are left out. Allowing for those, in our tests CAM-B3LYP's gaps were 1 to 3 eV too wide in semiconductors and main-group oxides, and LC-ωPBE's 4 to 5, reaching 5 and 7 with partly filled d shells. CAM-B3LYP was within about 1 eV in alkali halides and alkaline-earth fluorides. The DFT code gives the levels and the moments. Our own scripts find the band edges, taking levels between the k-mesh's points from a like hybrid of shorter range."}, "notes": ["The DFT code calculated the crystal as relaxed in r²SCAN, with no atom moved, in CAM-B3LYP, which has 19% exact exchange at short range and 65% at long range, with parameters fitted to molecules."], "structure": {"cell": {"a": 11.814, "b": 7.04, "c": 6.451}, "sites": [["Ag", "8b", 0.1549, 0.1475, 0], ["Ge", "4a", 0, 0.3407, 0.4713], ["S", "4a", 0, 0.3592, 0.8348], ["S", "8b", 0.1565, 0.1956, 0.3889]], "relaxed_in": "r²SCAN", "starting_structure": "a calculated one from the Materials Project"}, "values": {"band_gap_by_CAM-B3LYP_in_eV": 4.31}, "notes_on_the_results": {"notes": ["Band gap (CAM-B3LYP): 4.31 eV, indirect, from a point near k = (1, 0.22, 0) to Γ. The least direct gap is 4.41 eV, at Γ. r²SCAN's own gap is 0.94 eV, and its least direct gap is 1.13 eV. Here k is in the reciprocal axes of the conventional cell."]}, "run_times": {"this_calculation": ["CAM-B3LYP single point (12 atoms, 64 k-points): 75 s on 16 vCPUs (Intel Xeon).", "The DFT code, double-range-separated hybrid single point with band energies (12 atoms, 64 k-points, bands at 1 k-point): 80 s on 16 vCPUs (Intel Xeon).", "Together these used 41 vCPU-minutes."]}}